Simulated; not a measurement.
{"formula": "CaHCl", "space_group": "P4/nmm", "property": "lattice thermal conductivity", "of": {"temperature_K": 300}, "method": {"name": "the phonons' Boltzmann equation with three-phonon, four-phonon and isotope scattering, and wave-like tunnelling between branches, on forces from r²SCAN", "program": "The DFT code, phono3py 4.13 and FourPhonon 1.3, with our own scripts for the force constants", "known_error": "In our test of r²SCAN near 300 K on 44 crystals that are bonded in three dimensions, it lay typically 13% above single crystals' measured values and 50% above polycrystals', and one in ten was off by a factor of 2. None of those was a metal or a magnet, or held hydrogen."}, "notes": ["The conductivity is a mean over directions, for the perfect lattice as it is at 0 K, whether or not that survives to this temperature.", "The force constants were fitted to the forces in 108 randomly displaced supercells, with Born charges found by perturbation theory with r²SCAN.", "The strongest bonds set the cubic forces' share, which says little of a loosely held atom.", "The carriers' medians are weighted by the heat that each mode carries, and that of the free path needn't be the product of the other two. These medians follow whichever modes still carry the heat, so more scattering can raise them.", "Branches are counted from the lowest at each wavevector.", "The phonons' mesh has 2,025 wavevectors, and a listed mode's share of the heat is that of all its equivalent wavevectors together. The modes nearest Γ also stand for the longer waves that the mesh misses, so their shares, and those of the lowest frequencies, depend on the mesh. The four-phonon rates are sampled at random, so the lifetime and share of a mode that is scattered mostly that way can be far off.", "Tunnelling between branches is in the conductivity, and is left out of the shares of the heat and of the medians.", "Hydrogen's zero-point motion is large, and its effect on the force constants is left out. In our test, r²SCAN gave LiH 1.5 times its measured conductivity, and NaH 3 times a pressed pellet's.", "Wavevectors q are in the reciprocal axes of the conventional cell.", "The remaining notes are on the crystal's structure and ground state.", "The gap in r²SCAN is typically 20 to 30% too narrow, by our tests."], "values": {"conductivity_W_per_m_K": 5.4, "conductivity_by_axis_W_per_m_K": {"a": 6.3, "b": 6.3, "c": 3.5}, "isotopically_pure_conductivity_W_per_m_K": 5.6, "conductivity_in_100_nm_grains_W_per_m_K": 4.6, "conductivity_by_axis_within_one_100_nm_grain_W_per_m_K": {"a": 5.3, "b": 5.3, "c": 3.1}, "frequency_below_which_heat_is_carried_in_100_nm_grains_cm-1": {"50%": 129, "90%": 188}, "percent_of_heat_by_the_lowest_three_branches_in_100_nm_grains": 51, "lattice_thermal_diffusivity_mm2_per_s": 3.1, "isochoric_heat_capacity_MJ_per_m3_K": 1.75, "heat_carriers": {"median_free_path_nm": 8.0, "median_speed_km_per_s": 2.8, "median_lifetime_ps": 3.0, "percent_of_heat_capacity_that_carries_half_the_heat": 7.9}, "frequency_below_which_heat_is_carried_cm-1": {"50%": 121, "90%": 185}, "percent_of_heat_by_frequency_cm-1": {"0 to 25": 4, "25 to 50": 13, "50 to 75": 9, "75 to 100": 12, "100 to 125": 14, "125 to 150": 19, "150 to 175": 16, "175 to 200": 8, "200 to 225": 2, "over 225": 3}, "percent_of_heat_by_branch": {"1": 16, "2": 19, "3": 21, "4": 9, "5": 9, "6": 8, "7 to 18": 18}, "modes_that_carry_the_most_heat": [{"branch": 3, "at": "q = (1/15, 0, 0)", "equivalent_wavevectors": 4, "frequency_cm-1": 36, "speed_km_per_s": 6.1, "lifetime_ps": 33, "percent_of_heat": 3.8}, {"branch": 2, "at": "q = (1/15, 1/15, 0)", "equivalent_wavevectors": 4, "frequency_cm-1": 32, "speed_km_per_s": 3.8, "lifetime_ps": 52, "percent_of_heat": 1.8}, {"branch": 3, "at": "q = (1/15, 0, 1/9)", "equivalent_wavevectors": 8, "frequency_cm-1": 48, "speed_km_per_s": 6.0, "lifetime_ps": 7.3, "percent_of_heat": 1.3}, {"branch": 2, "at": "q = (1/15, 1/15, 1/9)", "equivalent_wavevectors": 8, "frequency_cm-1": 38, "speed_km_per_s": 3.8, "lifetime_ps": 18, "percent_of_heat": 1.1}, {"branch": 2, "at": "q = (1/15, 0, 0)", "equivalent_wavevectors": 4, "frequency_cm-1": 22, "speed_km_per_s": 3.8, "lifetime_ps": 22, "percent_of_heat": 0.9}, {"branch": 3, "at": "q = (2/15, 1/15, 1/9)", "equivalent_wavevectors": 16, "frequency_cm-1": 85, "speed_km_per_s": 5.6, "lifetime_ps": 3.5, "percent_of_heat": 0.8}, {"branch": 1, "at": "q = (1/15, 0, 0)", "equivalent_wavevectors": 4, "frequency_cm-1": 22, "speed_km_per_s": 3.7, "lifetime_ps": 18, "percent_of_heat": 0.8}, {"branch": 1, "at": "q = (1/15, 0, 1/9)", "equivalent_wavevectors": 8, "frequency_cm-1": 20, "speed_km_per_s": 2.8, "lifetime_ps": 19, "percent_of_heat": 0.8}], "heat_capacity_weighted_anharmonic_linewidth_percent_of_frequency": 2.0, "cubic_forces_at_classical_thermal_displacements_percent_of_harmonic": 18, "four_phonon_percent_of_heat_carrying_phonons_scattering": 20, "tunnelling_percent_of_conductivity": 4}, "structure": {"origin_choice": 2, "cell": {"a": 3.806, "c": 6.914}, "sites": [["Ca", "2c", 0.25, 0.25, 0.1914], ["H", "2a", 0.75, 0.25, 0], ["Cl", "2c", 0.25, 0.25, 0.6532]], "relaxed_in": "r²SCAN", "starting_structure": "a calculated one from the Materials Project"}, "ground_state": {"method": "r²SCAN", "program": "dft", "energy_above_hull_meV_per_atom": 0, "magnetic_order": "none"}, "notes_on_the_results": {"notes": ["The conductivity would be 31% higher without four-phonon scattering, and 3% lower in the relaxation-time approximation.", "Our own correction for the longest sound waves, which phono3py's mesh samples poorly, gives 6% of the conductivity.", "The grains' walls are taken to scatter every phonon. The conductivity in grains includes 0.20 W/(m K) of tunnelling, which was calculated again with the walls' scattering added to the modes' widths. The values by axis within one grain include tunnelling.", "Tunnelling isn't calculated again for the mean values without four-phonon scattering and with one isotope of each element, but is held at 0.20 W/(m K).", "By the fitted force constants, the lowest optical mode at Γ is 139 cm⁻¹, moving the atoms mostly perpendicular to c, with 54% of its kinetic energy on Ca and 46% on Cl; and the lowest mode of the waves that double the cell, at Z, is 77 cm⁻¹, moving the atoms mostly perpendicular to c, with 75% of its kinetic energy on Ca and 23% on Cl. A mode can be low because its atoms are heavy, so these shares needn't show which atom is held most loosely.", "A separate calculation of its harmonic spectrum, by frozen waves, found no imaginary mode at its own wavevectors."]}, "run_times": {"this_property": ["Drawing of randomly displaced supercells: 1 s on 4 vCPUs (Intel Xeon).", "r²SCAN single point, 112 runs: from 6 s (18 atoms, 12 k-points) to 19 s (30 atoms, 8 k-points) on 4 vCPUs, summing to 18 min.", "r²SCAN DFPT permittivity and Born charges with their ground state (6 atoms, 100 k-points, further k-points of its own for the field's response): 9 s on 4 vCPUs (AMD EPYC).", "phono3py and FourPhonon, phonon Boltzmann transport with three-phonon scattering and randomly sampled four-phonon processes, after a fit of force constants to given forces (6 atoms, 2,025 three-phonon q-points): 4.0 min on 16 vCPUs (Intel Xeon).", "Together these used 2.3 vCPU-hours."]}}